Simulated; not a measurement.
{"formula": "Sr2CoGaO5", "space_group": "Cmc2_1", "property": "relaxed structure and formation energy", "method": {"name": "r²SCAN+U (U = 2.3 eV on Co)", "program": "dft", "known_error": "On oxides and halides with a U in our tests, it missed measured formation enthalpies by 0.03 eV per atom and volumes by 1% on average. Its competing phases and elements may have used any of our builds. Put on one zero, their energies agreed within 0.13 meV per atom in nine of ten, but about one magnetic run in fifty ended in another state."}, "notes": ["A learned potential took the relaxation's first steps, and DFT finished it. No distortion of lower symmetry was looked for, except any that an order of spins or orbitals brings, so the crystal may be unstable against one.", "The hull is built from a list of measured and predicted phases of these elements, in the same method. Most of those were relaxed by a learned potential and then loosely by DFT, which in a few left the potential's cell as it was.", "The energies of the metals with a U, and of O₂, F₂ and Cl₂, each have a shift that is fitted to measured formation enthalpies.", "A label such as Sr1 counts that element's sites, in the structure's order.", "Our list of phases has no other structure of this formula, so none was compared.", "Its gap is called direct or indirect in the zone of the magnetic cell, which is twice as large as the crystal's primitive cell and folds its bands.", "In our tests on oxides, the gap in r²SCAN with a U missed measured ones by 0.5 eV on average, and was about as often too wide as too narrow.", "r²SCAN+U can choose the wrong magnetic order, or give one to a crystal that really has none."], "caution": "Some of these results are doubtful; see the notes after them.", "values": {"formation_energy_eV_per_atom": -2.325, "energy_above_hull_meV_per_atom": 70, "band_gap_eV": 1.87, "gap_is_direct": false, "least_direct_gap_eV": 1.93, "density_g_per_cm3": 5.45, "volume_Å3_per_atom": 13.0, "magnetic_order": "antiferromagnetic", "kind_of_order_is_decided_in_this_method": true, "net_moment_μB_per_formula_unit": 0.0, "dimensions_of_bonding": 3, "is_polar": true, "nearest_neighbours_Å": {"Co–O": 1.79, "Ga–O": 1.82, "Sr–O": 2.5}, "neighbours": {"Sr1 and Sr2": "8 O at 2.50 to 2.85 Å", "Co": "6 O (1 at 1.79, 4 at 2.06 to 2.17 and 1 at 2.47 Å) [CoO₆ octahedron, uneven bonds, angles 76 to 104°]", "Ga": "4 O (1 at 1.82, 2 at 1.87 and 1 at 1.91 Å) [GaO₄, with angles of 97, 103, 114 and 121°]", "O1": "2 Ga at 1.87 Å (121° apart), 1 Co at 2.47 Å and 2 Sr at 2.73 and 2.85 Å", "O2": "2 Co at 2.06 Å (104° apart) and 3 Sr (1 at 2.52 and 2 at 2.53 Å)", "O3": "1 Ga at 1.91 Å, 2 Co at 2.17 Å and 3 Sr (1 at 2.73 and 2 at 2.81 Å)", "O4": "1 Co at 1.79 Å and 4 Sr (2 at 2.55 and 2 at 2.62 Å)", "O5": "1 Ga at 1.82 Å and 4 Sr (2 at 2.50 and 2 at 2.53 Å)"}, "shortest_distances_of_other_pairs_Å": {"Co–Ga": 2.92, "Sr–Co": 3.13, "Sr–Sr": 3.24, "Co–Co": 3.24, "Ga–Ga": 3.24, "Sr–Ga": 3.26}, "lowest_mixture_of_other_formulas": [{"formula": "Sr3Co2O6", "space_group": "R-3c", "share_of_atoms": 0.458, "formation_energy_eV_per_atom": -2.286, "structure_is_from": "the Materials Project"}, {"formula": "Sr3Ga4O9", "space_group": "P-1", "share_of_atoms": 0.444, "formation_energy_eV_per_atom": -2.631, "structure_is_from": "the Materials Project"}, {"formula": "SrCo2O4", "space_group": "Pmmn", "share_of_atoms": 0.097, "formation_energy_eV_per_atom": -1.83, "structure_is_by_analogy": true}], "energy_above_that_mixture_meV_per_atom": 70}, "structure": {"cell": {"a": 3.242, "b": 14.192, "c": 10.171}, "sites": [["Sr", "4a", 0, 0.1127, 0], ["Sr", "4a", 0, 0.1339, 0.3873], ["Co", "4a", 0, 0.2238, 0.6678], ["Ga", "4a", 0, 0.4414, 0.2322], ["O", "4a", 0, 0.0504, 0.6422], ["O", "4a", 0, 0.2875, 0.0441], ["O", "4a", 0, 0.3153, 0.298], ["O", "4a", 0, 0.349, 0.6859], ["O", "4a", 0, 0.5001, 0.3916]], "relaxed_in": "r²SCAN+U (U = 2.3 eV on Co)", "before_relaxation": {"source": "a calculated one from the Alexandria database", "space_group": "Cmc2_1", "cell": {"a": 3.279, "b": 14.345, "c": 10.272}, "sites": [["Sr", "4a", 0, 0.1127, 0], ["Sr", "4a", 0, 0.1336, 0.3863], ["Co", "4a", 0, 0.2241, 0.6662], ["Ga", "4a", 0, 0.4404, 0.2316], ["O", "4a", 0, 0.0505, 0.6405], ["O", "4a", 0, 0.2872, 0.0425], ["O", "4a", 0, 0.3142, 0.2969], ["O", "4a", 0, 0.3487, 0.6844], ["O", "4a", 0, 0.4997, 0.3908]]}}, "notes_on_the_results": {"notes": ["Through its 8 O, Sr1 shares faces with 3 Sr, edges with 3 Sr, 3 Co and 2 Ga, and corners with 4 Sr, 3 Co and 2 Ga. Through its 8 O, Sr2 shares faces with 3 Sr and 1 Co, edges with 3 Sr and 2 Co, and corners with 4 Sr, 2 Co and 5 Ga. Through its 6 O, Co shares a face with 1 Sr, edges with 5 Sr, 2 Co and 2 Ga, and corners with 5 Sr. Through its 4 O, Ga shares edges with 2 Sr and 2 Co, and corners with 7 Sr and 2 Ga (Ga–O–Ga 121°).", "The formation energy is relative to fcc Sr (ferromagnetic in r²SCAN, unlike the real metal; the moments lower that metal by about 8 meV per Sr atom), Co's fitted energy, α-Ga and O₂'s fitted energy.", "Occupations of the d shells' natural orbitals, out of 1 for each spin, with U = 2.3 eV on Co: Co, majority 1.00 × 4, 0.99 and minority 0.99, 0.38, 0.24, 0.22, 0.18.", "The electrons with a U may settle in several states, and this is the lowest that a search found in this cell."]}, "run_times": {"relaxation_and_ground_state": ["The learned potential PET-OMat, first guess at the structure, which DFT may not use (18 atoms): 23 s on 4 vCPUs (AMD EPYC).", "r²SCAN+U single point, 11 runs: from 17 s (18 atoms, 81 k-points, light settings) to 48 s (36 atoms, 12 k-points, spin-polarised, light settings) on 4 vCPUs (AMD EPYC), summing to 6.7 min.", "r²SCAN+U single point, 9 runs (spin-polarised): from 14 s (18 atoms, 81 k-points, light settings) to 68 s (72 atoms, 24 k-points, light settings) on 16 vCPUs (AMD EPYC), summing to 4.3 min.", "r²SCAN+U search for the lowest filling of the orbitals, 2 runs (spin-polarised, light settings): 63 s (18 atoms, 10 k-points) and 64 s (36 atoms, 6 k-points) on 4 vCPUs (AMD EPYC).", "r²SCAN+U relaxation, 2 runs (18 atoms, 81 k-points, 8 steps): 17 s and 30 s (spin-polarised) on 16 vCPUs (AMD EPYC).", "r²SCAN+U single point with band energies, 2 runs (36 atoms, 84 k-points, spin-polarised): 76 s (bands at 11 k-points) and 84 s (bands at 52 k-points) on 16 vCPUs (AMD EPYC).", "Together these used 2.7 vCPU-hours."]}}